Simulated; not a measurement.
{"formula": "ZrSiS", "space_group": "P4/nmm", "property": "the elastic constants, and the bulk, shear and Young's moduli", "method": {"name": "small strains, starting from the crystal as relaxed in r²SCAN", "program": "our DFT code", "run_in": "r²SCAN", "as_run": ["Our DFT code strained the relaxed crystal, in r²SCAN."], "in_general": "The cell is strained slightly along each independent direction, its atoms are relaxed, and the elastic constants are read from the stresses, in the ground state's own method and magnetic order. The moduli are Hill's means for a dense polycrystal at 0 K. They say how a perfect crystal gives at first, and nothing of when it yields or breaks. Our DFT code, VASP or ABINIT gives the forces and stresses, and our own scripts fit the constants to them. Outside our DFT code they also relax the atoms, and they correct VASP's stress for its cutoff."}, "notes": ["Our DFT code strained the relaxed crystal, in r²SCAN."], "structure": {"origin_choice": 2, "cell": {"a": 3.549, "c": 8.145}, "sites": [["Zr", "2c", 0.25, 0.25, 0.2684], ["Si", "2a", 0.75, 0.25, 0], ["S", "2c", 0.25, 0.25, 0.6228]], "relaxed_in": "r²SCAN", "starting_structure": "a measured one from the Crystallography Open Database"}, "values": {"bulk_modulus_in_GPa": 133, "shear_modulus_in_GPa": 94, "Young's_modulus_in_GPa": 228}, "notes_on_the_results": {"notes": ["Elastic constants in GPa (atoms relaxed under strains of about 2%, x along a and y in the plane of a and b): C₁₁ = 273, C₁₂ = 71.7, C₁₃ = 80.5, C₃₃ = 195, C₄₄ = 91.0, C₆₆ = 129.", "A polycrystal, by Hill's mean: bulk modulus 133 GPa, shear modulus 94.1 GPa, Young's modulus 228 GPa, Poisson's ratio 0.21."]}, "run_times": {"this_calculation": ["Our DFT code, r²SCAN relaxation in a fixed cell for the elastic constants, 4 runs (6 atoms, 3,249 k-points): from 21 s (5 steps) to 71 s (6 steps) on 16 vCPUs, summing to 3.5 min."]}}